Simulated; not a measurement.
{"formula": "La2YIn3", "space_group": "P4/mmm", "property": "Bader charges", "method": {"name": "r²SCAN, with Bader's analysis of the density", "program": "our DFT code", "known_error": "In our tests on over 100 crystals, our DFT code's and VASP's mean charges of an element differed by 0.01 e in the median, and by about 0.3 e at most, in perchlorates, where our DFT code's match a calculation with all the electrons."}, "notes": ["Sites are numbered by element in the order of the structure's list, and are given only where an element's atoms differ by 0.05 e or more.", "A Bader charge is not an oxidation state: in a salt it's usually smaller, and in an alloy it also counts how the atoms share the space.", "Our own script averages the atoms' charges, and gives any maximum of the density on a bond between two like atoms of a non-metal or metalloid to those atoms.", "Electrons between the atoms, as in an electride, count as an atom's unless the density has a maximum there."], "values": {"mean_charges_e": {"La": 1.17, "Y": 1.44, "In": -1.26}, "charges_of_unlike_sites_e": {"In1": -1.2, "In2": -1.29}, "mean_basin_volumes_Å3": {"La": 26.4, "Y": 18.6, "In": 35.1}}, "structure": {"cell": {"a": 3.871, "c": 11.782}, "sites": [["La", "2g", 0, 0, 0.326], ["Y", "1a", 0, 0, 0], ["In", "1d", 0.5, 0.5, 0.5], ["In", "2h", 0.5, 0.5, 0.1484]], "relaxed_in": "r²SCAN", "starting_structure": "a calculated one from the Alexandria database"}, "ground_state": {"method": "r²SCAN", "program": "our DFT code", "energy_above_hull_meV_per_atom": 18, "magnetic_order": "none"}, "run_times": {"this_property": ["Our DFT code, r²SCAN single point with Bader charges (6 atoms, 486 k-points): 17 s on 4 vCPUs (AMD EPYC)."]}}